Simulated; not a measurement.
{"formula": "KCu3Cl6", "space_group": "C2/m", "property": "altermagnetism and spin splitting", "method": {"name": "r²SCAN+U (U = 3 eV on Cu)", "program": "dft", "known_error": "Its classing of a given order agreed with a second analysis for all 137 antiferromagnets in our tests, so it is as sure as the calculated order and structure."}, "notes": ["These values belong to the calculated collinear order, which may well not be the real one, and another order would have others.", "The remaining notes are on the crystal's structure and ground state.", "r²SCAN+U can choose the wrong magnetic order, or give one to a crystal that really has none."], "caution": "The crystal's structure or ground state is in some doubt; see the notes after the results.", "values": {"is_altermagnet": false, "largest_spin_moment_within_a_sphere_μB": 0.42}, "structure": {"cell": {"a": 15.477, "b": 7.265, "c": 3.986, "beta": 91.55}, "sites": [["K", "2a", 0, 0, 0], ["Cu", "2d", 0, 0.5, 0.5], ["Cu", "4f", 0.25, 0.25, 0.5], ["Cl", "4i", 0.238, 0, 0.1327], ["Cl", "8j", 0.1011, 0.2665, 0.5017]], "relaxed_in": "r²SCAN+U (U = 3 eV on Cu)", "starting_structure": "a calculated one from the Alexandria database"}, "ground_state": {"method": "r²SCAN+U", "program": "dft", "energy_above_hull_meV_per_atom": 49, "magnetic_order": "antiferromagnetic"}, "notes_on_the_results": {"notes": ["In the calculated order, spins are parallel out to 3.99 Å, and opposed in half of the Cu1–Cu2 pairs at 4.27 Å and in none of the Cu2–Cu2 pairs at 5.39 Å. An element's sites are numbered as they come in the structure. The real crystal's pattern can be another.", "It isn't an altermagnet, since a translation takes one spin's atoms to the other's, which makes the two spins' bands the same at every k-point. None of the orders that were searched is one.", "The remaining notes are on the crystal's structure and ground state.", "In its magnetic order, a distortion shifts atoms by up to 0.04 Å, which is averaged out in the structure that is given.", "The crystal comes out as a metal with its U, which suits insulators: a U favours moments, and an order of charges or orbitals that would open a gap can be missed."]}}